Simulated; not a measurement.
{"formula": "NaSnClF2", "space_group": "P2_1/m", "property": "effective masses", "method": {"name": "r²SCAN without spin–orbit coupling or phonons, as the bare bands' conductivity masses, averaged over each edge's carriers at 300 K", "program": "The DFT code and BoltzTraP2 26.3.1", "known_error": "In our tests against HSE06 with spin–orbit coupling, r²SCAN's mean masses were 8% off for the electrons of 12 semiconductors and 13% off for the holes of nine, which were mostly too light."}, "notes": ["A carrier's mass is the harmonic mean over directions.", "The distance to the next band is the least at one k-point, among the states within 0.1 eV of the edge.", "Spin–orbit coupling on its heavy atoms can change the masses markedly.", "Coordinates of k are in the reciprocal axes of the conventional cell.", "The remaining notes are on the crystal's structure and ground state.", "The gap of a halide in r²SCAN is typically 25 to 35% too narrow, by our tests."], "structure": {"cell": {"a": 6.234, "b": 3.935, "c": 7.948, "beta": 100.9}, "sites": [["Na", "2e", 0.1871, 0.25, 0.4204], ["Sn", "2e", 0.2189, 0.25, 0.8853], ["Cl", "2e", 0.5911, 0.25, 0.3254], ["F", "2e", 0.974, 0.25, 0.1065], ["F", "2e", 0.9965, 0.25, 0.6559]], "relaxed_in": "r²SCAN", "starting_structure": "a calculated one from the Alexandria database"}, "values": {"electron_mass_mₑ": 0.86, "electron_masses_by_direction_mₑ": {"along b": 0.54, "at 22° from [10−1]": 0.8, "at 8° from [101]": 2.6}, "electron_density_of_states_mass_mₑ": 1.6, "effective_density_of_conduction_states_at_300_K_per_cm3": 5.1e+19, "conduction_bottom_at": "near k = (0.49, 0.38, −0.51)", "distance_to_the_next_conduction_band_eV": 0.4, "hole_mass_mₑ": 1.8, "hole_masses_by_direction_mₑ": {"at 12° from [10−1]": 0.86, "along b": 3.2, "at 2° from [101]": 4.8}, "hole_density_of_states_mass_mₑ": 3.3, "effective_density_of_valence_states_at_300_K_per_cm3": 1.5e+20, "valence_top_at": "Γ", "distance_to_the_next_valence_band_eV": 0.35}, "ground_state": {"method": "r²SCAN", "program": "dft", "energy_above_hull_meV_per_atom": 14, "magnetic_order": "none"}, "run_times": {"this_property": ["r²SCAN single point with band energies, 2 runs (10 atoms, 48 k-points): 7 s (bands at 2 k-points) and 23 s (bands at 84 k-points) on 4 vCPUs (Intel Xeon).", "r²SCAN single point with band energies, 4 runs (10 atoms, 48 k-points): from 11 s (bands at 320 k-points) to 20 s (bands at 249 k-points) on 16 vCPUs (Intel Xeon), summing to 56 s.", "BoltzTraP2, band interpolation and Boltzmann transport (10 atoms, 4 bands, 585 irreducible k-points): 6 s on 4 vCPUs (AMD EPYC).", "Together these used 17 vCPU-minutes."]}}